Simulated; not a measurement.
{"formula": "ZnMn3Fe8O16", "space_group": "R3m", "property": "relaxed structure and formation energy", "method": {"name": "r²SCAN+U (U = 1.7 eV on Mn and 2.5 eV on Fe)", "program": "dft", "known_error": "On oxides and halides with a U in our tests, it missed measured formation enthalpies by 0.03 eV per atom and volumes by 1% on average. Its competing phases and elements may have used any of our builds. Put on one zero, their energies agreed within 0.13 meV per atom in nine of ten, but about one magnetic run in fifty ended in another state."}, "notes": ["A learned potential took the relaxation's first steps, and DFT finished it. No distortion of lower symmetry was looked for, except any that an order of spins or orbitals brings, so the crystal may be unstable against one.", "The hull is built from a list of measured and predicted phases of these elements, in the same method. Most of those were relaxed by a learned potential and then loosely by DFT, which in a few left the potential's cell as it was.", "The energies of the metals with a U, and of O₂, F₂ and Cl₂, each have a shift that is fitted to measured formation enthalpies.", "A label such as Mn1 counts that element's sites, in the structure's order.", "The formation energy is relative to hcp Zn, Mn's fitted energy, Fe's fitted energy and O₂'s fitted energy.", "In our tests on oxides, the gap in r²SCAN with a U missed measured ones by 0.5 eV on average, and was about as often too wide as too narrow.", "r²SCAN+U can choose the wrong magnetic order, or give one to a crystal that really has none."], "caution": "Some of these results are doubtful; see the notes after them.", "values": {"formation_energy_eV_per_atom": -1.796, "energy_above_hull_meV_per_atom": 0, "band_gap_eV": 1.13, "density_g_per_cm3": 5.02, "volume_Å3_per_atom": 11.01, "magnetic_order": "ferrimagnetic", "kind_of_order_is_decided_in_this_method": true, "net_moment_μB_per_formula_unit": 25.0, "dimensions_of_bonding": 3, "is_polar": true, "nearest_neighbours_Å": {"Zn–O": 1.98, "Mn–O": 2.0, "Fe–O": 2.03}, "neighbours": {"Zn": "4 O at 1.98 Å [ZnO₄ tetrahedron]", "Mn1, Mn2 and Mn3": "4 O at 2.00 to 2.02 Å [MnO₄ tetrahedron]", "Fe1, Fe2, Fe3 and Fe4": "6 O at 2.03 to 2.05 Å [FeO₆ octahedron, angles 84 to 96°]", "O1, O2, O3, O5, O6 and O8": "1 Mn at 2.00 to 2.02 Å and 3 Fe at 2.03 to 2.04 Å", "O4 and O7": "1 Zn at 1.98 Å and 3 Fe at 2.05 Å"}, "shortest_distances_of_other_pairs_Å": {"Fe–Fe": 3.0, "Mn–Fe": 3.52, "Zn–Fe": 3.52, "Zn–Mn": 3.68, "Mn–Mn": 3.69}, "lowest_mixture_of_other_formulas": [{"formula": "MnFe2O4", "space_group": "Fd-3m", "share_of_atoms": 0.75, "formation_energy_eV_per_atom": -1.826}, {"formula": "ZnFe2O4", "space_group": "Fd-3m", "share_of_atoms": 0.25, "formation_energy_eV_per_atom": -1.705, "structure_is_from": "the Materials Project"}], "energy_above_that_mixture_meV_per_atom": 0}, "structure": {"cell": {"a": 6.019, "c": 29.488}, "sites": [["Zn", "3a", 0, 0, 0.0003], ["Mn", "3a", 0, 0, 0.1251], ["Mn", "3a", 0, 0, 0.5001], ["Mn", "3a", 0, 0, 0.6254], ["Fe", "3a", 0, 0, 0.3125], ["Fe", "3a", 0, 0, 0.8128], ["Fe", "9b", 0.1671, 0.8329, 0.3957], ["Fe", "9b", 0.1666, 0.8334, 0.8964], ["O", "3a", 0, 0, 0.1934], ["O", "3a", 0, 0, 0.4317], ["O", "3a", 0, 0, 0.6933], ["O", "3a", 0, 0, 0.9332], ["O", "9b", 0.1518, 0.8482, 0.2692], ["O", "9b", 0.1515, 0.8485, 0.7692], ["O", "9b", 0.1797, 0.8203, 0.0225], ["O", "9b", 0.1816, 0.8184, 0.5231]], "relaxed_in": "r²SCAN+U (U = 1.7 eV on Mn and 2.5 eV on Fe)", "before_relaxation": {"source": "a calculated one from the Materials Project", "space_group": "R3m", "cell": {"a": 6.078, "c": 29.696}, "sites": [["Zn", "3a", 0, 0, 0], ["Mn", "3a", 0, 0, 0.1251], ["Mn", "3a", 0, 0, 0.5001], ["Mn", "3a", 0, 0, 0.6256], ["Fe", "3a", 0, 0, 0.3126], ["Fe", "3a", 0, 0, 0.8128], ["Fe", "9b", 0.1668, 0.8332, 0.3956], ["Fe", "9b", 0.167, 0.833, 0.8965], ["O", "3a", 0, 0, 0.1936], ["O", "3a", 0, 0, 0.4313], ["O", "3a", 0, 0, 0.6937], ["O", "3a", 0, 0, 0.9328], ["O", "9b", 0.1487, 0.8513, 0.2698], ["O", "9b", 0.151, 0.849, 0.769], ["O", "9b", 0.1822, 0.8178, 0.0219], ["O", "9b", 0.1823, 0.8177, 0.5232]]}}, "notes_on_the_results": {"notes": ["Through its 4 O, Zn shares corners with 12 Fe. Through its 4 O, each Mn shares corners with 12 Fe. Through its 6 O, each Fe shares edges with 6 Fe, and corners with 0 to 3 Zn and 3 to 6 Mn.", "No other structure of this formula was found to lie lower.", "Occupations of the d shells' natural orbitals, out of 1 for each spin, with U = 2.5 eV on Fe and 1.7 eV on Mn: Mn1, majority 0.99 × 2, 0.97 × 3 and minority 0.08 × 3, 0.04 × 2; Mn2, majority 0.99 × 2, 0.97 × 3 and minority 0.08 × 3, 0.04 × 2; Mn3, majority 0.99 × 2, 0.97 × 3 and minority 0.09, 0.08 × 2, 0.04 × 2; Fe1, majority 1.00 × 3, 0.99 × 2 and minority 0.28 × 2, 0.09, 0.08 × 2. Other sites are left out.", "Whether the band gap is direct is left open, since the calculated cell is nearly 2 copies of a smaller one, whose bands it folds together."]}, "run_times": {"relaxation_and_ground_state": ["The learned potential PET-OMat, first guess at the structure, which DFT may not use (28 atoms): 12 s on 4 vCPUs (AMD EPYC).", "r²SCAN+U single point, 66 runs (spin-polarised): from 13 s (28 atoms, 32 k-points, light settings) to 3.0 min (28 atoms, 200 k-points) on 4 vCPUs, summing to 41 min.", "r²SCAN+U single point, 6 runs (spin-polarised, light settings): from 7 s to 19 s (both of those: 56 atoms, 16 k-points) on 16 vCPUs, summing to 79 s.", "r²SCAN+U relaxation, 4 runs (spin-polarised): from 42 s (28 atoms, 32 k-points, 5 steps) to 88 s (56 atoms, 16 k-points, 6 steps) on 4 vCPUs (Intel Xeon 6975P-C), summing to 4.5 min.", "r²SCAN+U single point (28 atoms, 32 k-points, spin-polarised): 8.3 min on 4 vCPUs (Intel Xeon 6975P-C).", "r²SCAN+U single point with band energies, 2 runs (28 atoms, 108 k-points, spin-polarised): 28 s (bands at 3 k-points) and 85 s (bands at 39 k-points) on 4 vCPUs.", "Together these used 4.1 vCPU-hours."]}}